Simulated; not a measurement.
{"material": "ZrO2 with Ca on 3.12% of the cation sites and Nb on 6.25% of the cation sites, stress-free", "wanted": "its permittivity, stiffness and piezoelectric constants", "series": ["Fluorite oxides with 1 Ca on cation sites and 2 Nb on cation sites, in a cell of 32 formula units, stress-free: the host changes", "ZrO2 with 1 X on cation sites and 2 Nb on cation sites, in a cell of 32 formula units, stress-free: the element X changes", "ZrO2 with n Ca on cation sites and 2n Nb on cation sites, in a cell of 32 formula units, stress-free: the number n changes"], "method": "Plane-wave PAW DFT in our DFT code, at 0 K, in a neutral periodic cell of 32 formula units, Zr29Nb2CaO64, with a smooth cutoff centred at 570 eV (510 in HSE06). Structures were searched with the learned potential PET-MAD, and relaxed on the forces of r²SCAN+rVV10. The cations are in one fixed quasi-random arrangement. The search for the tetragonal phase leans against forms in which Hf and Zr lose their eighth bond, so such a form can lie lower. The cell's edges are relaxed and its angles held, but for the monoclinic one. Values in r²SCAN, PBEsol, LDA and HSE06 are each relaxed again in that functional, on its own lattice. Gaps are between the last filled and the first empty level on four k-points that include Γ, after a search for lower electronic states. Optical permittivities and Born charges are by perturbation theory, on k-points that our DFT code refines. The ions' harmonic response, the stiffness and the Berry phases are by finite differences on the k-point (¼, ¼, ¼), and in HSE06 on those four points.", "definitions": "Permittivities are relative and at fixed strain, stiffnesses are at fixed field, and piezoelectric constants are the proper ones. All are those of one domain, with no part from moving walls, hopping defects or a change of phase. Axes 1, 2 and 3 are x, y and z, which lie along or near each cell's a, b and c. In the polar phase a is the long axis, and c points along the polarisation as counted from the fluorite structure. The tetragonal phase has a cell like the fluorite's, and its fourfold axis is that of its largest shift, which is usually a. d33f is along c, with the plane across it clamped. A mean is a third of the trace. The effective polar frequency is that at which one vibration with all the Born charges' strength would give the ions' part of the permittivity. The shifts are means along axis 3, for a field or a strain along it, and linearity is tested only there. Coordinations are Hoppe's effective ones.", "known_errors": ["Mean errors of r²SCAN+rVV10 against measurements at room temperature, with marks that were set beforehand: monoclinic and polar fluorites' static permittivity, 17% on 4 values (mark 25%); bulk yttria-stabilised zirconia's static permittivity, 21% on 4 values (mark 20%) and 44% on 1 change with doping, which misses; doped tetragonal and cubic films' static permittivity, 41% on 6 values (mark 25%), which misses; yttria-stabilised zirconia's optical permittivity, 9% on 1 value (mark 10%).", "For HfO2 and its alloys alone, the sizes were off by these amounts: static permittivity −31 to +145% (8 values).", "For ZrO2 and its alloys alone, the sizes were off by these amounts: static permittivity −11 to +27% (6 values); optical permittivity +9% (1 value).", "Laboratories differ by up to about half on these permittivities. Stiffnesses, piezoelectric constants, strained films and uncompensated vacancies weren't checked against measurements.", "Against denser k-meshes, in one or two doped cells, the semilocal permittivities, stiffnesses and e33 moved by 0.2% at most, and the shears' e by under 2%, but the one k-point splits tetragonal HfO2's two equal principal values by up to 6%.", "In 16 polar cells VASP, along our DFT code's patterns of shifts, differed on average by 2.9% in the ions' part of ε33, 3.7% in e33 and 0.6% in C33.", "In 3 doped hafnias, the standard deviation between two or three quasi-random arrangements was 0 to 2% in the monoclinic phase's mean static permittivity, 1 to 5% in the polar one's, 18 to 39% in the tetragonal one's and 7 to 43% in e33.", "In 5 doped zirconias, the standard deviation between two or three quasi-random arrangements was 0 to 1% in the monoclinic phase's mean static permittivity, 1 to 10% in the polar one's, 2 to 7% in the tetragonal one's and 3 to 32% in e33."], "phases": {"polar orthorhombic (Pca2₁)": {"mean_static_permittivity": {"r²SCAN+rVV10": 25.9, "r²SCAN": 26.9, "PBEsol": 27.3, "LDA": 25.3, "HSE06": 25.9}, "static_permittivity_11_22_33": {"r²SCAN+rVV10": [22.2, 28.2, 27.4], "r²SCAN": [22.6, 29.5, 28.5], "PBEsol": [23.5, 30.2, 28.1], "LDA": [22.0, 27.8, 25.9], "HSE06": [21.7, 28.4, 27.6]}, "mean_optical_permittivity": {"r²SCAN+rVV10": 5.12, "r²SCAN": 5.09, "PBEsol": 5.58, "LDA": 5.57, "HSE06": 4.72}, "e33_C_per_m2": {"r²SCAN+rVV10": -1.65, "r²SCAN": -1.49, "PBEsol": -1.52, "LDA": -1.74, "HSE06": -1.43}, "e31_C_per_m2": {"r²SCAN+rVV10": -1.85, "r²SCAN": -2.2, "PBEsol": -1.73, "LDA": -1.3, "HSE06": -2.34}, "e32_C_per_m2": {"r²SCAN+rVV10": -1.94, "r²SCAN": -1.97, "PBEsol": -1.82, "LDA": -1.71, "HSE06": -1.9}, "e15_C_per_m2": {"r²SCAN+rVV10": -0.25, "r²SCAN": -0.32, "PBEsol": -0.26, "LDA": -0.18, "HSE06": -0.35}, "e24_C_per_m2": {"r²SCAN+rVV10": 0.79, "r²SCAN": 0.8, "PBEsol": 0.83, "LDA": 0.82, "HSE06": 0.71}, "d33_pm_per_V": {"r²SCAN+rVV10": -2.6, "r²SCAN": -1.8, "PBEsol": -2.4, "LDA": -3.4, "HSE06": -1.5}, "d31_pm_per_V": {"r²SCAN+rVV10": -3.2, "r²SCAN": -5.0, "PBEsol": -3.0, "LDA": -1.1, "HSE06": -5.8}, "d32_pm_per_V": {"r²SCAN+rVV10": -3.2, "r²SCAN": -3.1, "PBEsol": -3.1, "LDA": -2.9, "HSE06": -2.6}, "d15_pm_per_V": {"r²SCAN+rVV10": -2.9, "r²SCAN": -3.9, "PBEsol": -3.1, "LDA": -1.9, "HSE06": -4.4}, "d24_pm_per_V": {"r²SCAN+rVV10": 9.3, "r²SCAN": 9.7, "PBEsol": 10.6, "LDA": 9.7, "HSE06": 8.3}, "d33f_pm_per_V": {"r²SCAN+rVV10": -4.53, "r²SCAN": -4.06, "PBEsol": -4.33, "LDA": -4.8, "HSE06": -3.74}, "C11_C22_C33_GPa": {"r²SCAN+rVV10": [360, 376, 363], "r²SCAN": [333, 374, 368], "PBEsol": [350, 364, 353], "LDA": [391, 383, 362], "HSE06": [326, 388, 383]}, "C23_C13_C12_GPa": {"r²SCAN+rVV10": [122, 105, 139], "r²SCAN": [121, 96, 126], "PBEsol": [122, 107, 139], "LDA": [130, 125, 161], "HSE06": [125, 91, 122]}, "C44_C55_C66_GPa": {"r²SCAN+rVV10": [85, 87, 123], "r²SCAN": [83, 80, 117], "PBEsol": [79, 82, 117], "LDA": [84, 91, 128], "HSE06": [86, 78, 117]}, "Hill_bulk_and_shear_moduli_GPa": {"r²SCAN+rVV10": [203, 106], "r²SCAN": [195, 103], "PBEsol": [200, 100], "LDA": [218, 107], "HSE06": [196, 105]}, "gap_eV": {"r²SCAN+rVV10": 3.56, "r²SCAN": 3.57, "PBEsol": 3.14, "LDA": 3.15, "HSE06": 4.77}, "lattice_constants_A": {"r²SCAN+rVV10": [5.271, 5.056, 5.083], "r²SCAN": [5.288, 5.068, 5.098], "PBEsol": [5.257, 5.046, 5.071], "LDA": [5.212, 5.011, 5.03], "HSE06": [5.271, 5.053, 5.084]}, "what_explains_them_in_r²SCAN+rVV10": {"volume_per_cation_site_A3": 33.87, "density_g_per_cm3": 5.969, "by_element": {"Nb": {"coordination": 6.5, "bond_A": 2.046, "bader_charge_e": 2.88, "mean_born_charge_e": 6.27, "shift_against_O_pm_per_MV_per_cm": 0.87, "shift_against_O_pm_per_percent_of_strain": -1.13}, "Zr": {"coordination": 6.7, "bond_A": 2.144, "bader_charge_e": 2.69, "mean_born_charge_e": 5.39, "shift_against_O_pm_per_MV_per_cm": 0.91, "shift_against_O_pm_per_percent_of_strain": -1.2}, "Ca": {"coordination": 6.8, "bond_A": 2.302, "bader_charge_e": 1.58, "mean_born_charge_e": 2.59, "shift_against_O_pm_per_MV_per_cm": 0.86, "shift_against_O_pm_per_percent_of_strain": -1.61}, "O": {"coordination": 3.3, "bond_A": 2.137, "bader_charge_e": -1.33, "mean_born_charge_e": -2.68}}, "largest_shear_stress_that_the_held_shape_leaves_GPa": 0.3, "anions'_mean_polar_shift_A": 0.289, "effective_polar_frequency_per_cm": 302, "ions'_part_of_the_permittivity_33": {"linear": 22.4, "between fields of ±1 MV/cm": 22.4}, "with_the_ions_clamped": {"e33_C_per_m2": 0.66, "C33_GPa": 420}, "ions'_part_of_e33_C_per_m2": {"linear": -2.3, "between strains of ±0.5%": -2.31}}}, "tetragonal (P4₂/nmc)": {"mean_static_permittivity": {"r²SCAN+rVV10": 43.8, "r²SCAN": 52.7, "PBEsol": 46.0, "LDA": 37.4, "HSE06": 48.9}, "static_permittivity's_principal_values": {"r²SCAN+rVV10": [20.6, 52.9, 58.0], "r²SCAN": [19.6, 65.6, 72.9], "PBEsol": [22.1, 55.7, 60.1], "LDA": [23.8, 43.4, 45.0], "HSE06": [20.1, 59.0, 67.6]}, "mean_optical_permittivity": {"r²SCAN+rVV10": 5.13, "r²SCAN": 5.1, "PBEsol": 5.6, "LDA": 5.61, "HSE06": 4.75}, "Hill_bulk_and_shear_moduli_GPa": {"r²SCAN+rVV10": [183, 64]}, "gap_eV": {"r²SCAN+rVV10": 3.88, "r²SCAN": 3.87, "PBEsol": 3.45, "LDA": 3.44, "HSE06": 5.09}, "lattice_constants_A": {"r²SCAN+rVV10": [5.192, 5.093, 5.08], "r²SCAN": [5.227, 5.101, 5.09], "PBEsol": [5.076, 5.172, 5.076], "LDA": [5.041, 5.098, 5.041], "HSE06": [5.202, 5.085, 5.073]}, "share_of_Hf_and_Zr_with_eight_bonds_of_those_that_vacancies_allow": {"r²SCAN+rVV10": 1.0, "r²SCAN": 1.0, "PBEsol": 1.0, "LDA": 1.0, "HSE06": 0.97}, "what_explains_them_in_r²SCAN+rVV10": {"volume_per_cation_site_A3": 33.59, "density_g_per_cm3": 6.019, "by_element": {"Nb": {"coordination": 4.4, "bond_A": 1.924, "bader_charge_e": 2.84, "mean_born_charge_e": 6.12, "shift_against_O_pm_per_MV_per_cm": 2.48}, "Zr": {"coordination": 6.8, "bond_A": 2.157, "bader_charge_e": 2.7, "mean_born_charge_e": 5.47, "shift_against_O_pm_per_MV_per_cm": 2.0}, "Ca": {"coordination": 7.7, "bond_A": 2.34, "bader_charge_e": 1.59, "mean_born_charge_e": 2.52, "shift_against_O_pm_per_MV_per_cm": 2.04}, "O": {"coordination": 3.3, "bond_A": 2.143, "bader_charge_e": -1.34, "mean_born_charge_e": -2.71}}, "anions'_mean_tetragonal_shift_along_a_b_c_A": [0.25, 0.09, 0.04], "effective_polar_frequency_per_cm": 223, "ions'_part_of_the_permittivity_33": {"linear": 51.7, "between fields of ±1 MV/cm": 51.9}}}, "monoclinic (P2₁/c)": {"mean_static_permittivity": {"r²SCAN+rVV10": 20.7, "r²SCAN": 21.1, "PBEsol": 21.5, "LDA": 20.3, "HSE06": 20.2}, "static_permittivity's_principal_values": {"r²SCAN+rVV10": [16.5, 21.9, 23.7], "r²SCAN": [16.9, 22.2, 24.0], "PBEsol": [17.3, 22.6, 24.7], "LDA": [16.3, 21.3, 23.3], "HSE06": [16.6, 21.1, 22.9]}, "mean_optical_permittivity": {"r²SCAN+rVV10": 4.96, "r²SCAN": 4.92, "PBEsol": 5.38, "LDA": 5.38, "HSE06": 4.56}, "Hill_bulk_and_shear_moduli_GPa": {"r²SCAN+rVV10": [163, 91]}, "gap_eV": {"r²SCAN+rVV10": 3.56, "r²SCAN": 3.51, "PBEsol": 3.09, "LDA": 3.14, "HSE06": 4.65}, "lattice_constants_A": {"r²SCAN+rVV10": [5.282, 5.122, 5.231], "r²SCAN": [5.327, 5.149, 5.223], "PBEsol": [5.292, 5.124, 5.208], "LDA": [5.233, 5.08, 5.18], "HSE06": [5.322, 5.146, 5.194]}, "what_explains_them_in_r²SCAN+rVV10": {"angles_deg": [90.0, 90.0, 99.1], "volume_per_cation_site_A3": 34.93, "density_g_per_cm3": 5.787, "by_element": {"Nb": {"coordination": 6.6, "bond_A": 2.047, "bader_charge_e": 2.88, "mean_born_charge_e": 6.29, "shift_against_O_pm_per_MV_per_cm": 0.67}, "Zr": {"coordination": 6.7, "bond_A": 2.14, "bader_charge_e": 2.68, "mean_born_charge_e": 5.33, "shift_against_O_pm_per_MV_per_cm": 0.59}, "Ca": {"coordination": 6.8, "bond_A": 2.293, "bader_charge_e": 1.58, "mean_born_charge_e": 2.55, "shift_against_O_pm_per_MV_per_cm": 0.45}, "O": {"coordination": 3.4, "bond_A": 2.136, "bader_charge_e": -1.33, "mean_born_charge_e": -2.65}}, "largest_shear_stress_that_the_held_shape_leaves_GPa": 0.4, "effective_polar_frequency_per_cm": 342, "ions'_part_of_the_permittivity_33": {"linear": 16.8, "between fields of ±1 MV/cm": 16.8}}}}, "changes": {"from": "ZrO2, stress-free", "the polar phase's mean static permittivity": {"r²SCAN+rVV10": 0.9, "r²SCAN": 1.1, "PBEsol": 0.9, "LDA": 0.8, "HSE06": 1.1, "methods_agree_on_the_sign": "yes"}, "the polar phase's e33, in C/m²": {"r²SCAN+rVV10": 0.01, "r²SCAN": -0.01, "PBEsol": 0.04, "LDA": 0.04, "HSE06": -0.02, "methods_agree_on_the_sign": "no"}, "the polar phase's d33 with its plane clamped, in pm/V": {"r²SCAN+rVV10": -0.1, "r²SCAN": -0.16, "PBEsol": -0.04, "LDA": -0.04, "HSE06": -0.18, "methods_agree_on_the_sign": "too close to tell"}, "the tetragonal phase's mean static permittivity": {"r²SCAN+rVV10": -4.9, "r²SCAN": -4.1, "PBEsol": -5.5, "LDA": -2.8, "HSE06": -3.4, "methods_agree_on_the_sign": "yes"}, "the monoclinic phase's mean static permittivity": {"r²SCAN+rVV10": 0.9, "r²SCAN": 1.0, "PBEsol": 0.9, "LDA": 0.8, "HSE06": 1.0, "methods_agree_on_the_sign": "yes"}}, "r²SCAN+rVV10_structure_of_the_polar_phase": {"cell_A": [[10.542, 0.0, 0.0], [0.0, 10.113, 0.0], [0.0, 0.0, 10.166]], "fractional_positions": {"Nb": "0.9833 0.9921 0.9991; 0.4849 0.4880 0.5034", "Zr": "0.9848 0.9906 0.4998; 0.0144 0.7578 0.7517; 0.0183 0.7565 0.2483; 0.9835 0.4908 0.9988; 0.9829 0.4902 0.5008; 0.0135 0.2610 0.7517; 0.0133 0.2601 0.2523; 0.7640 0.9904 0.7490; 0.7654 0.9933 0.2480; 0.7325 0.7562 0.9963; 0.7368 0.7574 0.4958; 0.7671 0.4931 0.2509; 0.7364 0.2620 0.9966; 0.7346 0.2594 0.5032; 0.4847 0.9931 0.0026; 0.4853 0.9890 0.5002; 0.5151 0.7608 0.7551; 0.5159 0.7567 0.2503; 0.4862 0.4904 0.9993; 0.5158 0.2578 0.7495; 0.5170 0.2586 0.2501; 0.2652 0.9932 0.7499; 0.2661 0.9915 0.2511; 0.2356 0.7580 0.0018; 0.2349 0.7583 0.5013; 0.2641 0.4940 0.7500; 0.2661 0.4899 0.2507; 0.2371 0.2588 0.9968; 0.2327 0.2571 0.5003", "Ca": "0.7628 0.4936 0.7474", "O": "0.8659 0.8606 0.8768; 0.8844 0.8538 0.6235; 0.8662 0.8549 0.3703; 0.8931 0.8639 0.1198; 0.9410 0.5971 0.8291; 0.8198 0.5913 0.5480; 0.9398 0.5864 0.3125; 0.8177 0.5921 0.0716; 0.8773 0.3456 0.8807; 0.8860 0.3488 0.6193; 0.8654 0.3546 0.3733; 0.8838 0.3548 0.1263; 0.9383 0.0843 0.8249; 0.8169 0.0876 0.5690; 0.9341 0.0896 0.3181; 0.8198 0.0864 0.0621; 0.6140 0.9046 0.8747; 0.6328 0.8864 0.6243; 0.6161 0.8953 0.3731; 0.6361 0.8919 0.1245; 0.6767 0.6747 0.8245; 0.5626 0.6473 0.5633; 0.6854 0.6634 0.3138; 0.5641 0.6594 0.0707; 0.6090 0.3839 0.8799; 0.6194 0.3926 0.6150; 0.6121 0.3985 0.3764; 0.6361 0.3948 0.1263; 0.6878 0.1622 0.8139; 0.5692 0.1537 0.5713; 0.6857 0.1621 0.3195; 0.5705 0.1575 0.0732; 0.3654 0.8580 0.8754; 0.3833 0.8540 0.6239; 0.3668 0.8548 0.3746; 0.3839 0.8565 0.1255; 0.4332 0.5895 0.8193; 0.3214 0.5847 0.5632; 0.4382 0.5855 0.3267; 0.3172 0.5901 0.0730; 0.3631 0.3569 0.8725; 0.3849 0.3595 0.6218; 0.3680 0.3566 0.3772; 0.3859 0.3554 0.1243; 0.4320 0.0926 0.8228; 0.3186 0.0913 0.5715; 0.4336 0.0906 0.3203; 0.3156 0.0919 0.0713; 0.1107 0.8981 0.8799; 0.1349 0.8947 0.6257; 0.1175 0.8922 0.3750; 0.1331 0.8980 0.1224; 0.1893 0.6666 0.8176; 0.0711 0.6569 0.5724; 0.1876 0.6601 0.3189; 0.0711 0.6588 0.0713; 0.1192 0.3977 0.8740; 0.1345 0.3919 0.6253; 0.1166 0.3935 0.3745; 0.1351 0.3861 0.1245; 0.1837 0.1613 0.8181; 0.0676 0.1569 0.5686; 0.1829 0.1599 0.3183; 0.0617 0.1487 0.0633"}}, "run_times": ["one phase's search with PET-MAD, and its r²SCAN+rVV10 relaxations in our DFT code, 6 runs (96 atoms): 159 to 484 s each on 8 vCPUs (AMD EPYC, Intel Xeon).", "r²SCAN+rVV10 relaxations and responses to fields and strains, for 3 phases, in our DFT code (96 atoms): 3,645 s on 16 vCPUs (Intel Xeon).", "the phases relaxed again in r²SCAN, in our DFT code, with steps from PET-MAD (96 atoms): 168 s on 8 vCPUs (AMD EPYC).", "r²SCAN relaxations and responses to fields and strains, for 3 phases, in our DFT code (96 atoms): 2,494 s on 16 vCPUs (Intel Xeon).", "the phases relaxed again in PBEsol, in our DFT code, with steps from PET-MAD (96 atoms): 226 s on 8 vCPUs (Intel Xeon).", "PBEsol relaxations and responses to fields and strains, for 3 phases, in our DFT code (96 atoms): 1,115 s on 16 vCPUs (Intel Xeon).", "the phases relaxed again in LDA, in our DFT code, with steps from PET-MAD (96 atoms): 373 s on 8 vCPUs (Intel Xeon).", "LDA relaxations and responses to fields and strains, for 3 phases, in our DFT code (96 atoms): 842 s on 16 vCPUs (AMD EPYC).", "HSE06 relaxations and responses to fields and strains, for 3 phases, in our DFT code (96 atoms): 19,051 s on 16 vCPUs (Intel Xeon)."]}